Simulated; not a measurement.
{"formula": "Rb2WF6", "space_group": "P-3m1", "property": "Bader charges", "method": {"name": "r²SCAN+U (U = 3 eV on W), with Bader's analysis of the density", "program": "our DFT code", "known_error": "In our tests on over 100 crystals, our DFT code's and VASP's mean charges of an element differed by 0.01 e in the median, and by about 0.3 e at most, in perchlorates, where our DFT code's match a calculation with all the electrons."}, "notes": ["A Bader charge is not an oxidation state: in a salt it's usually smaller, and in an alloy it also counts how the atoms share the space.", "Our own script averages the atoms' charges, and gives any maximum of the density on a bond between two like atoms of a non-metal or metalloid to those atoms.", "The values leave out spin–orbit coupling.", "The remaining notes are on the crystal's structure and ground state.", "The gap in r²SCAN+U may be too narrow, but a U on Mo or W can also open a gap in a crystal that is really a metal.", "The magnetic orders were compared without spin–orbit coupling, which is strong on W, and can change which is lowest.", "r²SCAN+U can choose the wrong magnetic order, or give one to a crystal that really has none."], "caution": "The crystal's structure or ground state is in some doubt; see the notes after the results.", "values": {"mean_charges_e": {"Rb": 0.93, "W": 2.72, "F": -0.76}, "mean_basin_volumes_Å3": {"Rb": 24.3, "W": 10.9, "F": 15.2}}, "structure": {"cell": {"a": 6.005, "c": 4.82}, "sites": [["Rb", "2d", "1/3", "2/3", 0.2978], ["W", "1a", 0, 0, 0], ["F", "6i", 0.1574, 0.8426, 0.7686]], "relaxed_in": "r²SCAN+U (U = 3 eV on W)", "starting_structure": "a calculated one, made by putting other elements into a structure from the Materials Project or the Crystallography Open Database and relaxing it with the learned potential PET-OMat"}, "ground_state": {"method": "r²SCAN+U", "program": "our DFT code", "energy_above_hull_meV_per_atom": 0, "magnetic_order": "ferromagnetic", "kind_of_order_is_decided_in_this_method": false}, "notes_on_the_results": {"notes": ["The remaining notes are on the crystal's structure and ground state.", "The lowest calculated mixture of competing phases rests on the fitted energy of W, with which that metal's compounds are usually off by 0.1 eV for each of its atoms, and seldom by over 0.3. Alloys and other metal-rich compounds of W are left out in r²SCAN+U, and one of them might lower the mixture.", "The magnetic order is undecided, since the lowest states are too close to rank with confidence.", "The gap depends on the order: in r²SCAN+U and on the same k-points, another state, with opposed spins and no net moment, has a gap that is 0.06 eV wider."]}, "run_times": {"this_property": ["Our DFT code, r²SCAN+U single point with Bader charges (9 atoms, 252 k-points, spin-polarised): 35 s on 4 vCPUs (Intel Xeon)."]}}